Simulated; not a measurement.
{"formula": "ZnH4C4O4", "space_group": "C2/c", "property": "lattice thermal conductivity", "of": {"temperature_K": 600}, "method": {"name": "the phonons' Boltzmann equation by relaxation times, with three-phonon and isotope scattering, and wave-like tunnelling between branches, on forces from r²SCAN", "program": "The DFT code and phono3py 4.13, with our own scripts for the force constants", "known_error": "In our tests near 300 K, some in PBEsol, crystals that were too anharmonic for this method or had imaginary modes came out at 0.3 to 4 times the measured value."}, "notes": ["Hydrogen's zero-point motion is large, and its effect on the force constants is left out. An element's sites are numbered in the order in which the structure lists them.", "Wavevectors q are in the reciprocal axes of the conventional cell.", "The remaining notes are on the crystal's structure and ground state.", "The gap in r²SCAN is typically 20 to 30% too narrow, by our tests."], "caution": "Some of these results are doubtful; see the notes after them.", "values": {"conductivity_W_per_m_K": null}, "structure": {"cell": {"a": 7.09, "b": 6.622, "c": 11.725, "beta": 102.52}, "sites": [["Zn", "4e", 0, 0.0177, 0.25], ["H", "8f", 0.1194, 0.3564, 0.5914], ["H", "8f", 0.2145, 0.4969, 0.4932], ["C", "8f", 0.0985, 0.4966, 0.5412], ["C", "8f", 0.1338, 0.3322, 0.1278], ["O", "8f", 0.0071, 0.1955, 0.1185], ["O", "8f", 0.2133, 0.1728, 0.7929]], "relaxed_in": "r²SCAN", "starting_structure": "a measured one from the Crystallography Open Database"}, "ground_state": {"method": "r²SCAN", "program": "dft", "energy_above_hull_meV_per_atom": 104, "magnetic_order": "none"}, "notes_on_the_results": {"notes": ["The conductivity isn't settled, since the fitted force constants give imaginary phonons, among them one of 4i cm⁻¹ at q = (1/12, 1/12, −1/6) (in the Brillouin zone of C2/c), with 36% of its kinetic energy on Zn, 35% on O (18% on O2 and 17% on O1) and 26% on C (13% on C1 and 13% on C2), which may be the fit's error or a real instability.", "With the imaginary modes simply left out, phono3py gives 1.5 W/(m K) at 600 K, as a mean over directions, with principal values from 1.3 to 1.8. That is by relaxation times and tunnelling, and without four-phonon scattering. It may be far off, and counts as no value. In our test in DFT, five real crystals with modes of up to 110i cm⁻¹ came out at 0.3 to 1.9 times their measured conductivities.", "In its harmonic spectrum, by frozen waves, a mode at Γ or on the zone's boundary is too soft, beside the calculation's noise, to be sure of its frequency or that it's real."]}, "run_times": {"this_property": ["Drawing of randomly displaced supercells: 4 s on 4 vCPUs (AMD EPYC).", "r²SCAN single point, 54 runs: from 6 s (130 atoms, 2 k-points) to 22 s (130 atoms, 2×2×2 k-mesh) on 16 vCPUs (AMD EPYC), summing to 8.5 min.", "r²SCAN single point, 20 runs: from 11 s (78 atoms, 3 k-points) to 14 s (104 atoms, 2 k-points) on 4 vCPUs (AMD EPYC), summing to 4.3 min.", "r²SCAN DFPT permittivity and Born charges with their ground state (26 atoms, 48 k-points, further k-points of its own for the field's response): 10 s on 16 vCPUs (AMD EPYC).", "phono3py, harmonic phonons, after a fit of force constants to given forces (26 atoms, 210 q-points): 7.3 min on 16 vCPUs (AMD EPYC).", "phono3py, phonon Boltzmann transport by relaxation times with three-phonon scattering, after a fit of force constants to given forces (26 atoms, 210 q-points): 10 min on 16 vCPUs (AMD EPYC).", "Together these used 7.3 vCPU-hours."]}}